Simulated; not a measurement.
{"formula": "As2S3", "space_group": "P2_1/c", "property": "point defect", "of": {"defect": "F on S's site", "site": ["S", "4e", 0.0569, 0.7061, 0.1224]}, "method": {"name": "HSE06 supercell at one k-point, with the atoms held where r²SCAN+rVV10 left them after a search in PBEsol, and corrected for its size", "program": "VASP 6.6.1, with our DFT code for the band gap and the permittivities, and pydefect 0.10.1 for the correction", "known_error": "Twenty donors' levels were 0.13 eV from measured ones on average, but the eight deeper than 0.1 eV were 0.3 off and the worst 1.2."}, "notes": ["Only the nearest neighbours are listed, so longer bonds may be left out.", "The remaining notes are on the crystal's structure and ground state.", "The gap in r²SCAN+rVV10 is typically 20 to 30% too narrow, by our tests."], "caution": "Some of these results are doubtful; see the notes after them.", "values": {"host_band_gap_eV": 2.72, "stable_charges": [1, 0, -1], "transition_levels": [{"charges": "+1/0", "above_valence_band_eV": 1.38, "below_conduction_band_eV": 1.34}, {"charges": "0/-1", "above_valence_band_eV": 2.05, "below_conduction_band_eV": 0.67}]}, "structure": {"cell": {"a": 4.28, "b": 9.634, "c": 12.196, "beta": 110.07}, "sites": [["As", "4e", 0.0992, 0.3075, 0.2342], ["As", "4e", 0.3762, 0.179, 0.0129], ["S", "4e", 0.0569, 0.7061, 0.1224], ["S", "4e", 0.1672, 0.1028, 0.1517], ["S", "4e", 0.3865, 0.6222, 0.9007]], "relaxed_in": "r²SCAN+rVV10", "starting_structure": "a measured one from the Crystallography Open Database"}, "ground_state": {"method": "r²SCAN+rVV10", "program": "our DFT code", "energy_above_hull_meV_per_atom": 0, "magnetic_order": "none"}, "notes_on_the_results": {"notes": ["Charges from +1 to −1 were calculated, in a supercell of 60 atoms whose images lie 9.6 Å apart. There, at one mean-value k-point, away from Γ, VASP relaxed eleven defect structures with PBEsol, and then, with r²SCAN+rVV10, the best at each charge that the defect held. A relaxation stops, often at its first step in the second functional, once it is predicted to gain under 4 meV more in the first or 8 meV in the second, and that gain is counted. One that runs out of steps may have up to 50 meV left. The size correction (after Kumagai and Oba) uses a static permittivity of 5.7 to 12.7 by axis. Of three sites it is on the one that is lowest at a charge of +1, by 0.24 and 0.32 eV in PBEsol. Its other charges were started only there, and on another site its levels may differ.", "VASP then ran HSE06 on three of the defect's structures and on the perfect cell, with the atoms held. Those are the states that were stable in r²SCAN or might become so, and the hybrid hasn't tested any other charge. The valence-band top is the perfect cell's highest level, moved by r²SCAN's step from its k-point to the true top, and the gap of 2.7 eV is HSE06's by our DFT code.", "As the Fermi level rises through the gap, the defect's charge goes from +1 to 0, then −1. (+1/0) lies 1.38 eV above the valence-band top and 1.34 eV below the conduction-band bottom. (0/−1) lies 2.05 eV above the valence-band top and 0.67 eV below the conduction-band bottom.", "Counting from the valence-band top, the study from r²SCAN+rVV10's energies, in the same gap, has (+1/0) at 1.30 eV; (0/−1) at 1.92 eV.", "At a charge of +1, it has 1 As at 1.81 Å, where S had 2 As at 2.30 Å, and lies 0.6 Å off the site. At a charge of 0, with one unpaired electron and 66% of the atoms' spin on one As, it has 1 As at 1.79 Å, where S had 2 As at 2.30 Å, and lies 1.0 Å off the site. At a charge of −1, it has 1 As at 1.79 Å, where S had 2 As at 2.30 Å, and lies 1.2 Å off the site.", "HSE06 often makes so wide a gap too narrow, by a few tenths of an eV or, in the widest, by over 2 eV, so levels may lie further from one edge or both than is given, and one just inside the true gap may be missed."]}, "run_times": {"this_property": ["Our DFT code, r²SCAN single point (20 atoms, 20 k-points): 9 s on 4 vCPUs (AMD EPYC).", "Our DFT code, r²SCAN single point (20 atoms, 84 k-points): 10 s on 16 vCPUs (AMD EPYC).", "Our DFT code, r²SCAN single point with band energies, 4 runs (20 atoms): from 6 s (20 k-points, bands at 37 k-points) to 14 s (20 k-points, bands at 72 k-points) on 16 vCPUs (AMD EPYC), summing to 38 s.", "Our DFT code, HSE06 single point with band energies (20 atoms, 24 k-points, bands at 1 k-point): 3.0 min on 16 vCPUs (AMD EPYC).", "Our DFT code, r²SCAN DFPT Γ-point phonons, permittivity and Born charges with their ground state (20 atoms, 45 k-points, 45-point k-mesh for the density and further k-points of its own for the field's response): 2.1 min on 16 vCPUs (AMD EPYC).", "pydefect, finite-size charge corrections, 12 runs: 2 to 3 s each on 4 vCPUs, summing to 31 s.", "Its runs, timed or not, include those on the perfect crystal, and the semilocal search for the defect's structures."]}}